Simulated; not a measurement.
{"formula": "C14H14Cl2N4O4", "space_group": "P2_1/c", "property": "Bader charges", "method": {"name": "r²SCAN+rVV10, with Bader's analysis of the density", "program": "our DFT code", "known_error": "In our tests on over 100 crystals, our DFT code's and VASP's mean charges of an element differed by 0.01 e in the median, and by about 0.3 e at most, in perchlorates, where our DFT code's match a calculation with all the electrons."}, "notes": ["Sites are numbered by element in the order of the structure's list, and are given only where an element's atoms differ by 0.05 e or more.", "A Bader charge is not an oxidation state: in a salt it's usually smaller, and in an alloy it also counts how the atoms share the space.", "Our own script averages the atoms' charges, and gives any maximum of the density on a bond between two like atoms of a non-metal or metalloid to those atoms.", "The remaining notes are on the crystal's structure and ground state.", "In a crystal of molecules, the gap in r²SCAN+rVV10 was typically 35 to 45% narrower than by G₀W₀ in our tests."], "values": {"mean_charges_e": {"C": 0.49, "H": 0.28, "O": -1.24, "N": -1.33, "Cl": -0.26}, "charges_of_unlike_sites_e": {"C1": -0.02, "C2": 1.68, "C3": 1.09, "C4": 0.0, "C5": 0.58, "C6": 0.01, "C7": 0.07, "H1": 0.11, "H2": 0.5, "H3": 0.47, "H4": 0.63, "H5": 0.09, "H6": 0.09, "H7": 0.1}, "mean_basin_volumes_Å3": {"C": 9.0, "H": 4.8, "O": 16.1, "N": 15.3, "Cl": 30.0}}, "structure": {"cell": {"a": 13.562, "b": 5.033, "c": 11.47, "beta": 104.58}, "sites": [["C", "4e", 0.0357, 0.0754, 0.4857], ["C", "4e", 0.0807, 0.1957, 0.0613], ["C", "4e", 0.227, 0.5819, 0.2485], ["C", "4e", 0.281, 0.1425, 0.805], ["C", "4e", 0.32, 0.5794, 0.1032], ["C", "4e", 0.3547, 0.2532, 0.7576], ["C", "4e", 0.3742, 0.1408, 0.6542], ["H", "4e", 0.0627, 0.0346, 0.4062], ["H", "4e", 0.1096, 0.6607, 0.7403], ["H", "4e", 0.1254, 0.5983, 0.3517], ["H", "4e", 0.1909, 0.5775, 0.5841], ["H", "4e", 0.2628, 0.224, 0.8845], ["H", "4e", 0.3329, 0.6726, 0.0229], ["H", "4e", 0.3975, 0.0749, 0.2992], ["O", "4e", 0.0477, 0.1176, 0.1458], ["O", "4e", 0.1572, 0.0868, 0.0281], ["N", "4e", 0.1545, 0.6991, 0.292], ["N", "4e", 0.2478, 0.6883, 0.1492], ["Cl", "4e", 0.4645, 0.2166, 0.0901]], "relaxed_in": "r²SCAN+rVV10", "starting_structure": "a measured one from the Crystallography Open Database"}, "ground_state": {"method": "r²SCAN+rVV10", "program": "our DFT code", "energy_above_hull_meV_per_atom": 252, "magnetic_order": "none"}, "run_times": {"this_property": ["Our DFT code, r²SCAN+rVV10 single point with Bader charges (76 atoms, 60 k-points): 68 s on 16 vCPUs (Intel Xeon)."]}}